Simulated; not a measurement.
{"formula": "RbFeMo2O8", "space_group": "P-3m1", "property": "relaxed structure and ground state", "method": {"name": "r²SCANh", "program": "dft", "in_general": "The crystal is relaxed with density functional theory in a plane-wave PAW code, using r²SCANh, a hybrid of r²SCAN with a tenth of exact exchange, with spin. DFT starts from a learned potential's guess (PET-MAD or PET-OMat) where that lies near the starting structure, and from the starting structure too where the guess goes far. A few collinear magnetic orders are tried wherever a moment survives, and the relaxation keeps the starting symmetry unless such an order lowers it. All this is at 0 K, for perfectly ordered crystals, without zero-point energy, spin–orbit coupling, a Hubbard U or long-range dispersion forces. Here r²SCAN relaxes each crystal first and searches its magnetic orders. r²SCANh then relaxes it again on a coarser k-mesh, and its energy is corrected to the usual mesh by the change that r²SCAN shows between the two. That leaves an error of about 2 meV per atom in an insulator, and up to 20 in a metal. Where both functionals give a crystal no moments and a gap of over 0.15 eV, and r²SCAN shows that the coarser mesh displaces its structure, that is corrected in the same way."}, "structure": {"cell": {"a": 5.685, "c": 7.461}, "sites": [["Rb", "1a", 0, 0, 0], ["Fe", "1b", 0, 0, 0.5], ["Mo", "2d", "1/3", "2/3", 0.2684], ["O", "2d", "1/3", "2/3", 0.0388], ["O", "6i", 0.1623, 0.8377, 0.3422]], "relaxed_in": "r²SCANh", "starting_structure": "a calculated one from the Materials Project", "before_relaxation": {"space_group": "P-3m1", "cell": {"a": 5.788, "c": 7.877}, "sites": [["Rb", "1a", 0, 0, 0], ["Fe", "1b", 0, 0, 0.5], ["Mo", "2d", "1/3", "2/3", 0.2791], ["O", "2d", "1/3", "2/3", 0.0568], ["O", "6i", 0.1614, 0.8386, 0.3486]]}}, "values": {"volume_Å3_per_atom": 17.41, "density_g_per_cm3": 3.67, "formation_energy_eV_per_atom": -2.096, "band_gap_eV": 3.45, "least_direct_gap_eV": 3.47, "magnetic_order": "antiferromagnetic", "net_spin_moment_μB_per_formula_unit": 0.0, "largest_atomic_spin_moment_μB": 4.04}, "notes_on_the_results": {"notes": ["Relaxed RbFeMo₂O₈: space group P-3m1, 12 atoms in the primitive cell, 17.41 Å³ per atom, 3.67 g/cm³", "Neighbours: Rb has 12 O (6 at 3.01 and 6 at 3.30 Å). Fe has 6 O at 1.99 Å [FeO₆ octahedron]. Mo has 4 O (1 at 1.71 and 3 at 1.77 Å) [MoO₄ tetrahedron]. O1 has 1 Mo at 1.71 Å and 3 Rb at 3.30 Å. O2 has 1 Mo at 1.77 Å, 1 Fe at 1.99 Å (Mo–O–Fe 162°) and 1 Rb at 3.01 Å. The shortest Fe–Mo distance is 3.71 Å, Rb–Fe 3.73 Å and Rb–Mo 3.85 Å.", "Formation energy: −2.096 eV per atom, from bcc Rb (space group Im-3m), ferromagnetic bcc Fe (space group Im-3m), bcc Mo (space group Im-3m) and O₂ molecules.", "Magnetism: undecided, since r²SCANh can't rank its best parallel and opposed orders. The results here are for the one that is antiferromagnetic, with no net moment. Spins are opposed in 2/3 of the Fe–Fe pairs at 5.69 Å and in all at 7.46 Å. The spins form alternating (011) layers, 4.1 Å apart. The moments within atomic spheres, whose radii are about 0.4 of each atom's shortest bond and so grow with it, are Fe ±4.04, O2 ±0.07 μB. r²SCAN searched the magnetic orders from five collinear starts, and its best with opposed spins was then relaxed in r²SCANh, as were parallel spins. In r²SCANh it lies 0.9 meV per Fe below them, which is too little to rank them. The order that can't be ranked against this one has a net moment. In r²SCAN itself, the best order with opposed spins lies 3.9 meV per Fe below parallel spins.", "r²SCAN had relaxed the crystal to 17.49 Å³ per atom.", "Band gap (r²SCANh): 3.45 eV, indirect. The least direct gap is 3.47 eV. That is in the zone of the magnetic cell, which is twice as large as the crystal's primitive cell and folds its bands. On this structure r²SCAN's gap is 2.13 eV, and its least direct gap is 2.16 eV."]}, "run_times": {"this_calculation": ["r²SCAN single point, 11 runs: from 6 s (12 atoms, 36 k-points, light settings) to 19 s (24 atoms, 24 k-points, spin-polarised, light settings) on 4 vCPUs (AMD EPYC), summing to 2.3 min.", "r²SCAN single point, 3 runs (spin-polarised): from 5 s (12 atoms, 288 k-points) to 16 s (24 atoms, 108 k-points) on 16 vCPUs (AMD EPYC), summing to 36 s.", "r²SCAN relaxation (12 atoms, 48 k-points, spin-polarised, 7 steps): 17 s on 4 vCPUs (AMD EPYC).", "r²SCANh single point, 2 runs (spin-polarised): 25 s (12 atoms, 48 k-points) and 43 s (24 atoms, 24 k-points) on 16 vCPUs (AMD EPYC).", "PBEsol+U single point, 2 runs (spin-polarised): 8 s (12 atoms, 18 k-points) and 10 s (24 atoms, 9 k-points) on 4 vCPUs.", "r²SCANh single point, 2 runs (spin-polarised): 66 s (12 atoms, 48 k-points) and 8.8 min (24 atoms, 24 k-points) on 16 vCPUs.", "r²SCANh relaxation, 2 runs (spin-polarised, 5 steps): 54 s (12 atoms, 48 k-points) and 2.8 min (24 atoms, 24 k-points) on 16 vCPUs (AMD EPYC).", "r²SCAN single point with band energies, 3 runs (24 atoms, 108 k-points, spin-polarised): from 16 s (bands at 52 k-points) to 23 s (bands at 75 k-points) on 16 vCPUs, summing to 58 s.", "r²SCANh single point with band energies (24 atoms, 30 k-points, bands at 7 k-points, spin-polarised): 1.8 min on 16 vCPUs (AMD EPYC).", "Together these used 5.0 vCPU-hours."]}}